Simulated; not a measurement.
{"conductor": "HfN (rock salt)", "boundary": "Σ5 (210)[001] symmetric tilt boundary", "disorientation_deg": 36.9, "series": ["The resistance of grain boundaries in HfN (rock salt): symmetric tilt about [001]", "The resistance of grain boundaries in HfN (rock salt): symmetric tilt about [11-2]", "The resistance of grain boundaries in HfN (rock salt): the misorientation of the (310) twin, on other planes through [001]", "The resistance of the Σ5 (210)[001] symmetric tilt boundary in cubic conductors"], "method": "Landauer transmission at zero bias between two semi-infinite perfect crystals, from plane-wave PAW DFT in our DFT code, in r²SCAN, PBEsol, LAK (the meta-GGA of Lebeda, Aschebrock and Kümmel) and PBEsol+SOC (with spin–orbit coupling), all on one structure. The junction's potential comes from a slab of 98 atoms, with about 15 Å or more of each crystal, k-points that span 57 Å or more, Fermi–Dirac occupations at 300 K and no search for lower electronic states. Each crystal's potential comes from a bulk run of its own. The plane waves fade out smoothly around 510 eV in r²SCAN, 480 eV in PBEsol, 570 eV in LAK and 480 eV in PBEsol+SOC. The conductance per area, G, is averaged over the electrons' energies at 300 K, with the atoms at rest, and is summed over 444 inequivalent k-points in r²SCAN, which the program refined. With G₁ and G₂ the perfect crystals' ballistic conductances, the specific resistance is 1/G − (1/G₁ + 1/G₂)/2, a formula that takes the arriving electrons' directions to be randomised. 1 fΩ m² is 10⁻¹⁵ Ω m². In r²SCAN, PBEsol, LAK and PBEsol+SOC we left out the program's second self-consistent run, at 300 K and on refined k-points.", "structure_found_by": "The clean boundary is flat, ordered and at 0 K. 1,380 trials on interatomic potentials, ranked by the learned potential PET-MAD, proposed its forms, at the crystal's own composition. r²SCAN relaxed the best in a periodic bicrystal, whose boundaries are about 14 Å apart, and this is the lowest that ended soundly, or the simplest that ties with it. It was then set between two perfect crystals at r²SCAN's lattice, which were held at the offset of that bicrystal's grains, and r²SCAN relaxed the 20 Å between them again, in a slab with about 7 Å or more of each.", "tests": "On 15 ordered grain boundaries in 11 conductors, 25 Å of each crystal in the slab changed the resistance by at most 0.5%. Relaxing a region about 10 Å thicker around each of those boundaries changed its resistance by at most 2%. As a second code, SIESTA with TBtrans repeated 200 of our smaller ordered boundaries in PBEsol, on the same structures and by the same formula. Of those, 95 had a guest, and 183 were drawn at random. It gave no result on 2 more. Our DFT code's whole resistance differed from SIESTA's by a median 1.3%, and by at most 20%.", "lab_check": "We found no usable measurement of the resistance of a boundary or fault in such a compound. On elemental metals' clean boundaries this method missed its lab check, as in earlier studies, since real polycrystals resisted up to several times as much.", "doubts": ["Some of these results are doubtful; see the notes after them."], "results": {"r²SCAN": {"specific_resistance_fOhm_m2": 1.05, "conductance_per_fOhm_m2": 0.5169, "perfect_crystal's_ballistic_conductance_per_fOhm_m2": 1.12, "percent_of_channels_reflected": 54.0, "program's_estimate_of_the_k_sum's_error_in_the_conductance_percent": 0.6}, "PBEsol": {"specific_resistance_fOhm_m2": 0.898, "conductance_per_fOhm_m2": 0.5605, "perfect_crystal's_ballistic_conductance_per_fOhm_m2": 1.13, "percent_of_channels_reflected": 50.4, "program's_estimate_of_the_k_sum's_error_in_the_conductance_percent": 0.5}, "LAK": {"specific_resistance_fOhm_m2": 1.13, "conductance_per_fOhm_m2": 0.4935, "perfect_crystal's_ballistic_conductance_per_fOhm_m2": 1.12, "percent_of_channels_reflected": 55.9, "program's_estimate_of_the_k_sum's_error_in_the_conductance_percent": 0.6}, "PBEsol+SOC": {"specific_resistance_fOhm_m2": 0.925, "conductance_per_fOhm_m2": 0.5446, "perfect_crystal's_ballistic_conductance_per_fOhm_m2": 1.1, "percent_of_channels_reflected": 50.4, "program's_estimate_of_the_k_sum's_error_in_the_conductance_percent": 0.8}}, "range_across_methods_as_percent_of_their_mean": 23.5, "resistivity_that_one_such_boundary_across_a_line_every_10_nm_would_add_uOhm_cm": {"r²SCAN": 10.5, "PBEsol": 8.98, "LAK": 11.3, "PBEsol+SOC": 9.25}, "copper_calculated_likewise": {"boundary": "Σ5 (210)[001] symmetric tilt boundary", "specific_resistance_fOhm_m2": {"r²SCAN": 0.142, "PBEsol": 0.14, "LAK": 0.146}, "this_boundary's_over_that": {"r²SCAN": 7.4, "PBEsol": 6.4, "LAK": 7.7}}, "the_boundary": {"about": "In r²SCAN, for the clean boundary in the periodic bicrystal. A bond joins unlike atoms within 2.83 Å. An atom is disturbed if its neighbours lie, as a root mean square, over a tenth of the shortest bond from their places in either grain.", "lattice_constants_A": [4.525, 4.525, 4.525], "energy_J_m2": 1.779, "excess_volume_A3_per_A2": 0.48, "repeat's_area_A2": 22.9, "the_boundary's_plane_is": "a mirror", "disturbed_atoms_per_nm2": 43.7, "net_bonds_missing_per_nm2": 8.7, "shortest_distances_A": {"bicrystal": {"Hf–Hf": 2.87, "Hf–N": 2.15, "N–N": 2.82}, "bulk": {"Hf–Hf": 3.2, "Hf–N": 2.26, "N–N": 3.2}}}, "its_electrons": {"method": "r²SCAN", "percent_reflected_at_0.15_eV_below_the_Fermi_level_at_it_and_0.15_eV_above": [51, 54, 56], "least_and_most_Bader_charge_e": {"between_the_crystals": {"N": [-2.03, -1.88], "Hf": [1.68, 2.11]}, "in_the_lower_crystal": {"N": -2.02, "Hf": 2.03}}}, "structure": {"repeat_in_the_plane_A": [[4.5253, 0.0, 0.0], [-2.2627, 5.0595, 0.0]], "lower_crystal": {"fills_the_heights_below_A": 3.784, "vectors_A": [[-4.5253, 0.0, 0.0], [-2.2627, -5.0595, 0.0], [-2.2627, -2.0238, 1.0119]], "atoms_A": [["Hf", 3.394, 1.012, 6.314], ["N", 5.657, 0.0, 9.349]]}, "atoms_between_A": [["N", 3.394, 0.0, 4.279], ["Hf", 1.131, 0.011, 4.288], ["N", -1.131, 3.042, 5.299], ["Hf", 1.131, 3.046, 5.298], ["N", 1.131, 1.016, 6.327], ["Hf", 3.394, 1.002, 6.312], ["Hf", -1.131, 4.041, 7.315], ["N", 1.131, 4.049, 7.322], ["N", 3.394, 2.037, 8.312], ["Hf", 1.131, 2.042, 8.351], ["Hf", 3.394, 0.025, 9.329], ["N", 1.131, 0.022, 9.377], ["Hf", -1.131, 3.005, 10.352], ["N", 1.131, 2.999, 10.354], ["N", 3.394, 1.104, 11.457], ["Hf", 1.131, 1.05, 11.55], ["Hf", 1.131, 4.143, 12.204], ["N", -1.131, 4.064, 12.235], ["N", 1.131, 2.271, 13.639], ["Hf", 3.394, 2.341, 13.639], ["N", -1.131, 4.064, 15.043], ["Hf", 1.131, 4.143, 15.073], ["Hf", 1.131, 1.05, 15.728], ["N", 3.394, 1.104, 15.821], ["N", 1.131, 2.999, 16.923], ["Hf", -1.131, 3.005, 16.926], ["N", 1.131, 0.022, 17.901], ["Hf", 3.394, 0.025, 17.949], ["Hf", 1.131, 2.042, 18.927], ["N", 3.394, 2.037, 18.966], ["N", 1.131, 4.049, 19.956], ["Hf", -1.131, 4.041, 19.963], ["N", 1.131, 1.016, 20.951], ["Hf", 3.394, 1.002, 20.966], ["N", -1.131, 3.042, 21.979], ["Hf", 1.131, 3.046, 21.98], ["N", 3.394, 0.0, 22.999], ["Hf", 1.131, 0.011, 22.99]], "upper_crystal": {"fills_the_heights_above_A": 23.494, "vectors_A": [[4.5253, 0.0, 0.0], [2.2627, 5.0595, 0.0], [2.2627, 2.0238, 1.0119]], "atoms_A": [["Hf", -1.131, 4.048, 19.952], ["N", -3.394, 5.059, 22.988]]}}, "notes_on_the_results": {"doubts": ["In the transmission's longer slab r²SCAN leaves a force of 0.18 eV/Å on a relaxed atom."]}, "run_times": ["r²SCAN relaxation between two leads, in our DFT code (66 atoms): 14 s on one H100.", "r²SCAN transmission in our DFT code (98 atoms): 54 s on one H100.", "PBEsol transmission in our DFT code (98 atoms): 50 s on one H100.", "LAK transmission in our DFT code (98 atoms): 62 s on one H100.", "PBEsol+SOC transmission in our DFT code (98 atoms): 192 s on one H100."]}